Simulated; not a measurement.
{"formula": "Sr9Bi3N2", "space_group": "P-3m1", "property": "plasma frequency and Fermi velocity", "method": {"name": "r²SCAN+rVV10", "program": "The DFT code and BoltzTraP2 26.3.1", "known_error": "In our tests on 28 metals, its plasma frequencies missed the measured ones by 13% in the median and were mostly too high, most of all in the magnets Fe and FeSn, at 1.7 and 2.6 times the measured."}, "notes": ["BoltzTraP2 interpolated the bands from 394 irreducible k-points. The sums over the Fermi surface are at 300 K, without spin–orbit coupling. The plasma frequency is Drude's, unscreened. All electrons are taken to have one mean free path λ, which isn't calculated. Correlations that make electrons heavier are left out."], "values": {"plasma_frequency_eV": 2.06, "rms_fermi_velocity_1e5_m_per_s": 4.78, "resistivity_times_mean_free_path_1e-16_ohm_m2": 57.2, "lowest_plasma_frequency_eV": 1.92, "highest_plasma_frequency_eV": 2.13, "resistivity_times_mean_free_path_along_best_axis_1e-16_ohm_m2": 54.0, "resistivity_times_mean_free_path_along_worst_axis_1e-16_ohm_m2": 64.8}, "structure": {"cell": {"a": 7.443, "c": 9.118}, "sites": [["Sr", "3e", 0.5, 0, 0], ["Sr", "6i", 0.1729, 0.8271, 0.3244], ["Bi", "1a", 0, 0, 0], ["Bi", "2d", "1/3", "2/3", 0.666], ["N", "2d", "1/3", "2/3", 0.1684]], "relaxed_in": "r²SCAN+rVV10", "starting_structure": "a calculated one from the Alexandria database"}, "ground_state": {"method": "r²SCAN+rVV10", "program": "dft", "energy_above_hull_meV_per_atom": 46, "magnetic_order": "none"}, "notes_on_the_results": {"notes": ["The plasma frequency is 2.13 eV in the ab plane and 1.92 along c, with a root mean square of 2.06. On their own k-mesh, these sums have 0.22 states per eV and atom at the Fermi level.", "The resistivity times λ is 54.0 × 10⁻¹⁶ Ω m² in the ab plane and 64.8 along c, with a harmonic mean of 57.2."]}, "run_times": {"this_property": ["r²SCAN+rVV10 single point with band energies, 7 runs (14 atoms, 135 k-points): from 11 s (bands at 31 k-points) to 33 s (bands at 320 k-points) on 16 vCPUs (AMD EPYC), summing to 2.9 min.", "BoltzTraP2, band interpolation and Boltzmann transport, 4 runs (14 atoms): from 3 s (6 bands, 31 irreducible k-points) to 4 s (7 bands, 394 irreducible k-points) on 4 vCPUs (AMD EPYC), summing to 13 s.", "Together these used 47 vCPU-minutes."]}}